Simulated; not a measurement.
{"formula": "SrCaMgP2", "space_group": "Cmc2_1", "property": "piezoelectric response", "method": {"name": "r²SCAN+rVV10, from the Berry phases and stresses of strained cells, the Born charges and the vibrations at Γ, at 0 K, with the response to a field in r²SCAN", "program": "dft", "known_error": "In our tests of r²SCAN on three crystals like wurtzite, d₃₃ was 2 to 20% from the measured one, and a soft crystal's coefficients, or those whose electrons' and atoms' parts largely cancel, can be much further off."}, "notes": ["The coefficients are the independent ones of one domain, in Voigt's notation, with x along a and y in the plane of a and b. e is for a held strain, and d for a free crystal. Both change sign in the inverted crystal.", "The remaining notes are on the crystal's structure and ground state.", "The gap in r²SCAN+rVV10 is typically 20 to 30% too narrow, by our tests."], "values": {"largest_longitudinal_e_C_per_m2": 0.79, "largest_longitudinal_d_pC_per_N": 23.0, "largest_shear_d_pC_per_N": 29.8, "size_of_hydrostatic_d_pC_per_N": 9.0, "largest_longitudinal_g_mV_m_per_N": 139, "largest_thickness_coupling_k2_percent": 7.4, "largest_shear_thickness_coupling_k2_percent": 12.1, "largest_clamped_film_e31f_C_per_m2": 1.04, "largest_harvesting_figure_GPa": 7.2, "e_C_per_m2": {"e15": 0.05, "e24": 0.22, "e31": -0.14, "e32": 0.54, "e33": -0.79}, "d_pC_per_N": {"d15": 1.1, "d24": 6.5, "d31": -0.1, "d32": 14.0, "d33": -23.0}, "elastic_constants_GPa": {"C11": 121, "C12": 37.7, "C13": 28.8, "C22": 96.9, "C23": 35.3, "C33": 55.9, "C44": 33.9, "C55": 43.3, "C66": 47.4}}, "structure": {"cell": {"a": 4.263, "b": 16.576, "c": 6.967}, "sites": [["Sr", "4a", 0, 0.2002, 0], ["Ca", "4a", 0, 0.0303, 0.3127], ["Mg", "4a", 0, 0.4048, 0.1521], ["P", "4a", 0, 0.1683, 0.5574], ["P", "4a", 0, 0.4431, 0.5201]], "relaxed_in": "r²SCAN+rVV10", "starting_structure": "a calculated one from the Open Quantum Materials Database"}, "ground_state": {"method": "r²SCAN+rVV10", "program": "dft", "energy_above_hull_meV_per_atom": 0, "magnetic_order": "none"}, "notes_on_the_results": {"notes": ["The longitudinal e is largest in size along c, at −0.79 C/m². Of that, −0.05 comes from the electrons with the atoms held, and −0.74 from the atoms' shifts, to which the vibration at 91 cm⁻¹ (64% Sr, 16% P, 10% Mg and 10% Ca, by kinetic energy) gives −0.71.", "A plate's most nearly longitudinal thickness vibration has a coupling k² of up to 7.4%, with the plate's normal along c. Along it, the static permittivity with the cell held is 15.7, and the stiffness against stretching is 56 GPa. A shear thickness vibration's k² is up to 12.1%, with the normal along (x, y, z) = (0.00, 0.51, 0.86). Its motion is along (x, y, z) = (0.00, 0.71, −0.70), with an e of 0.61 C/m² in size and a stiffness at zero field of 19.9 GPa. The static permittivity along that normal is 15.4.", "In a film that its substrate holds in the plane, the transverse coefficient e₃₁,f, which is the charge on its faces for a stretch in the plane, is up to 1.04 C/m² in size, with the film's normal along c. With that normal, e₃₁,f is +1.04 C/m² for a stretch along (x, y, z) = (0.00, 1.00, 0.00), against +0.27 for one across that. Of the +1.04, −0.01 comes from the electrons with the atoms held, and +1.05 from the atoms' shifts, to which the vibration at 91 cm⁻¹ (64% Sr, 16% P, 10% Mg and 10% Ca, by kinetic energy) gives +0.72. The harvesting figure e₃₁,f²/ε is up to 7.2 GPa, with the normal along c, where the film's relative permittivity is 17.0.", "In size, the largest longitudinal d is 23.0 pC/N, along c. The largest voltage coefficient g of a plate with electrodes on its faces, which is d over the free crystal's permittivity, both along its normal, is 139 mV m/N, along c. The largest shear coefficient of any cut is 29.8 pC/N in size, with the field along (x, y, z) = (0.00, 0.56, 0.83), and the shear in a plane that contains the field. The hydrostatic coefficient, which is the polarisation that an equal pressure on all sides gives, is 9.0 pC/N in size. For a field along the polar axis, in whichever sense gives the larger result, the least of the three principal strain coefficients is −14.0 pC/N."]}, "run_times": {"this_property": ["r²SCAN+rVV10 finite-difference Γ-point phonons with their ground state (10 atoms, 60 k-points): 51 s on 16 vCPUs (AMD EPYC).", "r²SCAN DFPT permittivity and Born charges with their ground state (10 atoms, 60 k-points, 270-point k-mesh for the density and further k-points of its own for the field's response): 49 s on 16 vCPUs (AMD EPYC).", "r²SCAN+rVV10 single point with Berry-phase polarisation, 7 runs (10 atoms, 320 k-points): 14 to 17 s each on 16 vCPUs (AMD EPYC), summing to 1.8 min.", "Together these used 55 vCPU-minutes."]}}